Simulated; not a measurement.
{"property": "how strain changes a point defect's energies", "host": "fcc Au", "formula": "Au", "defect": "Ge on a site of Au", "symbol": "Ge_Au", "method": "Plane-wave PAW DFT, in a supercell of 108 sites with 6×6×6 k-points, Methfessel–Paxton smearing of 0.2 eV and the defect's own symmetry, at 0 K and without vibrations, dispersion or spin–orbit coupling. It started on that site and was rattled and relaxed, and no other site was searched. PBEsol relaxed the atoms to 0.005 eV/Å without strain, and to 0.01 at each strain of the series. r²SCAN and RPBE each moved the atoms again, without strain. Each method has its own lattice and elastic constants, and its cutoff's middle is 390 eV in PBEsol, 450 eV in r²SCAN and 390 eV in RPBE. Each relaxed cell was searched for lower electronic states of that symmetry. A strained one starts from the unstrained structure and magnetic order, so another form may come lower under strain. Dipoles come from the stress less the perfect supercell's, averaged over the defect's own symmetry.", "known_error": "On about 4×4×4 k-points the main method (PBEsol, or RPBE in Fe, Co and Ni) missed 63 measured volumes of solutes and vacancies in elemental metals by just over 25% of their mean size on average, with every clear sign right, which narrowly fails a mark that was set beforehand. It was worst in iron and for both vacancies that were checked, whose contractions came out about twice the measured ones. No compound was checked. The series' departures from straight lines depend on the k-mesh, and are unsure.", "definitions": "Strain and stress are positive in tension. The conventional cell's a lies along x and its b in the plane of x and y, and tensors are listed as xx, yy, zz, yz, xz and xy. The elastic dipole is minus the formation energy's slope in the strain, with the atoms' chemical potentials fixed. The relaxation volume is that energy's slope in the pressure, where 1 Å³ is 6.24 meV/GPa. It's the crystal's change of volume at a fixed number of sites. An atom's listed neighbours are only its nearest, and may leave out bonds that are over about a tenth longer. Under biaxial strain the crystal is a film on the named plane with a free face, and under uniaxial stress a bar along the named direction with free sides, both by linear elasticity.", "notes": [], "host_crystal": {"space_group": "Fm-3m", "a_b_c_Å": {"PBEsol": [4.083, 4.083, 4.083], "r²SCAN": [4.124, 4.124, 4.124], "RPBE": [4.198, 4.198, 4.198]}, "volume_per_atom_Å3": {"PBEsol": 17.01, "r²SCAN": 17.54, "RPBE": 18.5}, "bulk_modulus_GPa": {"PBEsol": 175, "r²SCAN": 154, "RPBE": 121}, "elastic_constants_in_PBEsol_GPa": {"C11": 193, "C12": 166, "C44": 34}}, "structure_in_PBEsol": {"point_group_within_0.04_Å": "m-3m", "in_words": "One Ge has 12 Au at 2.88 Å, and lies on a site of Au, which in the perfect crystal has 12 neighbours at a mean 2.89 Å.", "nearest_atoms_Å": ["Ge 0.00 0.00 0.00", "Au 2.04 2.04 0.00", "Au 2.04 0.00 2.04", "Au 2.04 0.00 -2.04", "Au -2.04 2.04 0.00", "Au -2.04 -2.04 0.00", "Au 0.00 -2.04 -2.04", "Au -2.04 0.00 2.04", "Au 0.00 2.04 2.04", "Au 0.00 -2.04 2.04", "Au 2.04 -2.04 0.00", "Au -2.04 0.00 -2.04", "Au 0.00 2.04 -2.04"]}, "Bader_charges_and_volumes_in_PBEsol": "Ge +0.58 e and 14.1 Å³", "elastic_dipole_eV": {"PBEsol": [1.2, 1.2, 1.2, 0.0, 0.0, 0.0], "r²SCAN": [0.6, 0.6, 0.6, 0.0, 0.0, 0.0], "RPBE": [0.7, 0.7, 0.7, 0.0, 0.0, 0.0]}, "relaxation_volume_Å3": {"PBEsol": 1.1, "r²SCAN": 0.6, "RPBE": 0.9}, "slopes_of_the_formation_energy": {"meV_per_%_of_biaxial_strain": {"(1 1 1)": {"PBEsol": -7, "r²SCAN": -3, "RPBE": -4}}, "meV_per_%_of_strain_under_uniaxial_stress": {"[1 0 0]": {"PBEsol": -1, "r²SCAN": 0, "RPBE": -1}}}, "agreement_of_the_methods": "Each of the defect's volumes and slopes has 3 methods. Of the 1 that aren't close to zero, they agree on every sign, and their range is a median 42% of the largest size.", "series_in_PBEsol": {"hydrostatic_pressure": {"volume_change_%": [-1.5, 0.0, 1.5], "pressure_GPa": [2.75, 0.0, -2.5], "defect": {"change_in_formation_energy_meV": [16, 0, -19], "mean_distance_from_Ge_to_its_12_nearest_Au_Å": [2.868, 2.883, 2.899]}}, "biaxial_strain_on_(1 1 1)": {"strain_%": [-2.0, -1.0, 0.0, 1.0, 2.0], "stress_GPa": [-4.1, -1.83, 0.0, 1.45, 2.59], "volume_change_per_unit_strain": 0.62, "defect": {"change_in_formation_energy_meV": [-42, -20, 0, -32, -61], "mean_distance_from_Ge_to_its_12_nearest_Au_Å": [2.87, 2.877, 2.883, 2.89, 2.898]}}, "uniaxial_stress_along_[1 0 0]": {"strain_%": [-1.0, 0.0, 1.0], "stress_GPa": [-0.35, 0.0, 0.42], "volume_change_per_unit_strain": 0.07, "defect": {"change_in_formation_energy_meV": [-3, 0, -5], "mean_distance_from_Ge_to_its_12_nearest_Au_Å": [2.882, 2.883, 2.884]}}}, "run_times": ["PBEsol relaxation, in the DFT code (108 atoms): 32 s on 32 vCPUs (AMD EPYC).", "PBEsol relaxation and search for lower states of the perfect supercell, in the DFT code (108 atoms): 96 s on 32 vCPUs (Intel Xeon).", "PBEsol relaxation and search for lower states, in the DFT code (108 atoms): 322 s on 32 vCPUs (AMD EPYC).", "PBEsol relaxations and searches for lower states under strain of the perfect supercell, in the DFT code, 3 runs (108 atoms): 174 to 736 s each on 32 vCPUs (AMD EPYC).", "PBEsol relaxations and searches for lower states under strain, in the DFT code, 3 runs (108 atoms): 513 to 6,582 s each on 32 vCPUs (AMD EPYC, Intel Xeon).", "r²SCAN relaxation and search for lower states of the perfect supercell, in the DFT code (108 atoms): 199 s on 32 vCPUs (AMD EPYC).", "r²SCAN relaxation and search for lower states, in the DFT code (108 atoms): 167 s on 32 vCPUs (Intel Xeon).", "RPBE relaxation and search for lower states of the perfect supercell, in the DFT code (108 atoms): 80 s on 32 vCPUs (AMD EPYC).", "RPBE relaxation and search for lower states, in the DFT code (108 atoms): 140 s on 32 vCPUs (Intel Xeon)."]}